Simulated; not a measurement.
{"formula": "Cs2NaAuBr6", "space_group": "I4/mmm", "property": "electric field gradients and quadrupole couplings", "method": {"name": "r²SCAN+rVV10", "program": "dft", "known_error": "These runs use's own PAW data, which differ from the ground state's."}, "notes": ["The gradients are for atoms at rest. Vzz is the tensor's principal value of largest size. A coupling is the size of eQVzz/h, for the isotope's tabulated quadrupole moment Q (Stone, IAEA, INDC(NDS)-0833, 2021). A site's number counts its element's sites in the structure's order.", "Spin–orbit coupling is left out, which can move the gradients at and beside Au. In our tests it moved some heavy elements' by next to nothing, and Bi's in Bi₂Se₃ by over half."], "caution": "The crystal's structure or ground state is in some doubt; see the notes after the results.", "values": {"sites": {"Cs": {"Vzz_1e21_V_per_m2": 3.54, "asymmetry": 0.0, "isotope": "133Cs", "quadrupole_coupling_size_MHz": 0.294, "highest_NQR_line_MHz": 0.063}, "Na": {"Vzz_1e21_V_per_m2": -2.28, "asymmetry": 0.0, "isotope": "23Na", "quadrupole_coupling_size_MHz": 5.74, "highest_NQR_line_MHz": 2.87}, "Au": {"Vzz_1e21_V_per_m2": -15.4, "asymmetry": 0.0, "Vzz_axis": "along c", "isotope": "197Au", "quadrupole_coupling_size_MHz": 204, "highest_NQR_line_MHz": 102}, "Br1": {"Vzz_1e21_V_per_m2": 6.92, "asymmetry": 0.0, "isotope": "79Br", "quadrupole_coupling_size_MHz": 51.6, "highest_NQR_line_MHz": 25.8}, "Br2": {"Vzz_1e21_V_per_m2": 57.1, "asymmetry": 0.02, "isotope": "79Br", "quadrupole_coupling_size_MHz": 426, "highest_NQR_line_MHz": 213}}}, "structure": {"cell": {"a": 7.576, "c": 11.856}, "sites": [["Cs", "4d", 0, 0.5, 0.25], ["Na", "2a", 0, 0, 0], ["Au", "2b", 0, 0, 0.5], ["Br", "4e", 0, 0, 0.2285], ["Br", "8h", 0.2709, 0.2709, 0]], "relaxed_in": "r²SCAN+rVV10", "starting_structure": "a calculated one from the Alexandria database"}, "ground_state": {"method": "r²SCAN+rVV10", "program": "dft", "energy_above_hull_meV_per_atom": 50, "magnetic_order": "none"}, "notes_on_the_results": {"notes": ["By Löwdin's projections in the DFT code, Au's d orbitals hold 9.36 electrons, and dxy + dx²−y² − (dxz + dyz)/2 − dz² is −0.53, with z along the axis of Vzz. These counts move charge from anions to cations, so they compare only between sites with like neighbours, and to about 0.03 electron. A positive imbalance makes Vzz more positive, but uneven p orbitals, which aren't counted, often outweigh it.", "The gradient at Au is less sure than the known error says. Those of linear gold(I) were 11 to 38% too small, and those of square-planar gold(III) up to 1.9 mm/s off, most of all where the measured one is near zero.", "The remaining notes are on the crystal's structure and ground state.", "In our tests on compounds of Rh, Ir, Pd, Pt or Au with oxygen or a halogen, so narrow a gap in r²SCAN+rVV10 was typically 45 to 65% narrower than HSE06's, which may itself be too wide."]}, "run_times": {"this_property": ["r²SCAN+rVV10 single point with electric field gradients (10 atoms, 5×5×5 k-mesh): 24 s on 4 vCPUs (Intel Xeon).", "r²SCAN+rVV10 single point (10 atoms, 5×5×5 k-mesh): 14 s on 4 vCPUs (AMD EPYC).", "Together these used 2.5 vCPU-minutes."]}}